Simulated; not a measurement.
{"formula": "Sr2HoTaO6", "space_group": "P2_1/c", "property": "relaxed structure and formation energy", "method": {"name": "r²SCAN", "program": "our DFT code", "known_error": "On compounds of trivalent lanthanides with 4f in the core in our tests, it missed measured volumes by 1.5% and five formation enthalpies by 0.1 eV per atom on average. Its competing phases and elements may have used one too. Put on one zero, their energies agreed within 0.13 meV per atom in nine of ten, but about one magnetic run in fifty ended in another state."}, "notes": ["A learned potential took the relaxation's first steps, and DFT finished it. No distortion of lower symmetry was looked for, except any that an order of spins or orbitals brings, so the crystal may be unstable against one.", "The values with spin–orbit coupling rest on a further run, with no atom moved. All the others leave it out. In our tests on six compounds, our DFT code and VASP differed by 0.01 eV per atom on average in the coupling's effect on the formation energy.", "The hull is built from a list of measured and predicted phases of these elements, in the same method. Most of those were relaxed by a learned potential and then loosely by DFT, which in a few left the potential's cell as it was.", "A label such as O1 counts that element's sites, in the structure's order.", "Ho is calculated as trivalent, with its 4f electrons held in the core, so their moment and levels are left out. Its PAW file is pslibrary's, regenerated with an added f projector that was set by agreement with VASP.", "The gap in r²SCAN is usually too narrow, but the 4f levels that are left out, above all Pr's and Tb's, can really lie inside a wide gap, and make the real one narrower still.", "Its values with spin–orbit coupling are our DFT code's without it, plus the changes that VASP finds in r²SCAN, since our DFT code can't add it with our PAW files that hold 4f electrons in the core."], "values": {"formation_energy_eV_per_atom": -3.49, "energy_above_hull_meV_per_atom": 0, "band_gap_eV": 4.43, "gap_is_direct": false, "least_direct_gap_eV": 4.48, "density_g_per_cm3": 7.32, "volume_Å3_per_atom": 14.0, "magnetic_order_without_4f_moments": "none", "formation_energy_with_spin_orbit_eV_per_atom": -3.477, "band_gap_with_spin_orbit_eV": 4.35, "least_direct_gap_with_spin_orbit_eV": 4.38, "dimensions_of_bonding": 3, "is_polar": false, "nearest_neighbours_Å": {"Ta–O": 1.99, "Ho–O": 2.23, "Sr–O": 2.51}, "neighbours": {"Sr": "8 O at 2.51 to 2.91 Å [2 more O at 3.31 to 3.33 Å]", "Ho": "6 O at 2.23 Å [HoO₆ octahedron]", "Ta": "6 O (2 at 1.99 and 4 at 2.00 Å) [TaO₆ octahedron]", "O1": "1 Ta at 2.00 Å, 1 Ho at 2.23 Å and 2 Sr at 2.51 and 2.65 Å", "O2": "1 Ta at 1.99 Å, 1 Ho at 2.23 Å and 3 Sr (1 at 2.54, 1 at 2.79 and 1 at 2.91 Å)", "O3": "1 Ta at 2.00 Å, 1 Ho at 2.23 Å and 3 Sr (1 at 2.54, 1 at 2.79 and 1 at 2.91 Å)"}, "shortest_distances_of_other_pairs_Å": {"Sr–Ho": 3.42, "Sr–Ta": 3.42}, "lowest_mixture_of_other_formulas": [{"formula": "Sr4Ta2O9", "space_group": "P2_1/c", "share_of_atoms": 0.75, "formation_energy_eV_per_atom": -3.276, "structure_is_from": "Alexandria"}, {"formula": "Ho2O3", "space_group": "Ia-3", "share_of_atoms": 0.25, "formation_energy_eV_per_atom": -3.938, "structure_is_from": "the Materials Project"}], "energy_above_that_mixture_meV_per_atom": -48}, "structure": {"cell": {"a": 5.799, "b": 5.867, "c": 10.051, "beta": 125.05}, "sites": [["Sr", "4e", 0.2577, 0.035, 0.7497], ["Ho", "2a", 0, 0, 0], ["Ta", "2d", 0.5, 0, 0.5], ["O", "4e", 0.1856, 0.0224, 0.2647], ["O", "4e", 0.2672, 0.6989, 0.0403], ["O", "4e", 0.3472, 0.2261, 0.0436]], "relaxed_in": "r²SCAN", "before_relaxation": {"source": "a calculated one from the Materials Project", "space_group": "P2_1/c", "cell": {"a": 5.825, "b": 5.952, "c": 10.136, "beta": 124.94}, "sites": [["Sr", "4e", 0.2585, 0.0418, 0.748], ["Ho", "2a", 0, 0, 0], ["Ta", "2d", 0.5, 0, 0.5], ["O", "4e", 0.185, 0.0255, 0.2646], ["O", "4e", 0.2639, 0.6976, 0.0393], ["O", "4e", 0.3493, 0.2263, 0.0457]]}}, "notes_on_the_results": {"notes": ["The formation energy is relative to fcc Sr (ferromagnetic in r²SCAN, unlike the real metal; the moments lower it by about 8 meV per atom), hcp Ho (with weak ferromagnetic 5d moments in r²SCAN; another order or stacking of that metal may lie slightly lower), bcc Ta and O₂ molecules.", "Learned potentials relaxed some other structures of this formula and put them higher, and DFT didn't calculate them. The nearest is in space group Fm-3m, and is estimated to lie about 60 meV per atom higher.", "The relaxed crystal is itself among the listed phases, one from the Materials Project, and the Materials Project or the COD lists a sample in its space group.", "Formation energies here have false steps from one lanthanide to the next. In our tests against measurement, and relative to La₂O₃, the sesquioxides in plain r²SCAN are bound too weakly by 0.4 eV for each Pr, 0.25 for Nd and 0.1 for Sm, and too strongly for Tb to Tm. The steps are smaller in alloys. The energy above the hull mostly cancels these steps. These calculations overstate the lanthanides' contraction. In our r²SCAN tests against measured cells, insulators' volumes were typically 2% too large with Pr or Nd and 1 to 2% too small with Dy to Tm, against 0.5% too large with Y, La or Lu.", "No moments survive from a start with parallel spins.", "The band gap is indirect, from a point near k = (0.17, 0, −0.34) to Γ. At their nearest, the two edges' k-points lie 0.22 Å⁻¹ apart. The least direct gap lies at Γ. Here k is in the reciprocal axes of the conventional cell.", "In VASP's r²SCAN, the gap with spin–orbit coupling is 4.35 eV, against 4.44 eV without it."]}, "run_times": {"relaxation_and_ground_state": ["The learned potential PET-OMat, first guess at the structure, which DFT may not use (20 atoms): 9 s on 4 vCPUs (AMD EPYC).", "Our DFT code, r²SCAN single point (20 atoms, 36 k-points, spin-polarised): 13 s on 4 vCPUs (AMD EPYC).", "Our DFT code, r²SCAN single point (20 atoms, 150 k-points): 7 s on 16 vCPUs (AMD EPYC).", "Our DFT code, r²SCAN relaxation (20 atoms, 36 k-points, 5 steps): 8 s on 16 vCPUs (AMD EPYC).", "Our DFT code, r²SCAN single point with band energies, 2 runs (20 atoms, 36 k-points): 8 s (bands at 61 k-points) and 14 s (bands at 96 k-points) on 16 vCPUs (AMD EPYC).", "Our DFT code, r²SCAN single point with band energies (20 atoms, 36 k-points, bands at 25 k-points): 17 s on 4 vCPUs (AMD EPYC)."]}}